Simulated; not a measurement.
{"formula": "Zr2Pt", "space_group": "Pnma", "property": "relaxed structure and formation energy", "method": {"name": "r²SCAN", "program": "dft", "known_error": "On alloys and other crystals with few anions or none in our tests, it missed measured formation enthalpies by 0.05 eV per atom and volumes by 1.5% on average. Its competing phases and elements may have used any of our builds. Put on one zero, their energies agreed within 0.13 meV per atom in nine of ten, but about one magnetic run in fifty ended in another state."}, "notes": ["A learned potential took the relaxation's first steps, and DFT finished it. No distortion of lower symmetry was looked for, except any that an order of spins or orbitals brings, so the crystal may be unstable against one.", "The values with spin–orbit coupling rest on a further run, with no atom moved. All the others leave it out.", "The hull is built from a list of measured and predicted phases of these elements, in the same method. Most of those were relaxed by a learned potential and then loosely by DFT, which in a few left the potential's cell as it was.", "In our tests the cohesive energies of 22 transition metals missed by 0.4 eV per atom on average, and a compound carries its elements' errors in proportion.", "The states at the Fermi level are averaged over about 0.1 eV.", "A label such as Zr1 counts that element's sites, in the structure's order.", "The formation energy is relative to ω-Zr (lower in r²SCAN than its usual form) and fcc Pt."], "structure": {"cell": {"a": 6.697, "b": 4.549, "c": 8.223}, "sites": [["Zr", "4c", 0.0091, 0.25, 0.1777], ["Zr", "4c", 0.1565, 0.25, 0.5846], ["Pt", "4c", 0.252, 0.25, 0.9096]], "relaxed_in": "r²SCAN", "before_relaxation": {"source": "a calculated one from the Alexandria database", "space_group": "Pnma", "cell": {"a": 6.67, "b": 4.547, "c": 8.324}, "sites": [["Zr", "4c", 0.0092, 0.25, 0.1788], ["Zr", "4c", 0.1573, 0.25, 0.5822], ["Pt", "4c", 0.2487, 0.25, 0.9055]]}}, "values": {"formation_energy_eV_per_atom": -0.809, "energy_above_hull_meV_per_atom": 16, "cohesive_energy_eV_per_atom": 6.5, "band_gap_eV": 0.0, "states_at_fermi_level_per_eV_per_atom": 0.77, "unenhanced_sommerfeld_coefficient_mJ_per_K2_per_mol_of_atoms": 1.82, "density_g_per_cm3": 10.01, "volume_Å3_per_atom": 20.87, "magnetic_order": "none", "formation_energy_with_spin_orbit_eV_per_atom": -0.816, "band_gap_with_spin_orbit_eV": 0.0, "states_at_fermi_level_with_spin_orbit_per_eV_per_atom": 0.73, "dimensions_of_bonding": 3, "is_polar": false, "nearest_neighbours_Å": {"Zr–Pt": 2.71}, "neighbours": {"Zr1": "5 Pt (1 at 2.74, 2 at 2.96 and 2 at 3.37 Å) and 10 Zr at 3.20 to 3.70 Å", "Zr2": "4 Pt (1 at 2.71, 1 at 2.75 and 2 at 2.76 Å) and 8 Zr at 3.20 to 3.49 Å", "Pt": "9 Zr (7 at 2.71 to 2.96 and 2 at 3.37 Å)"}, "lowest_mixture_of_other_formulas": [{"formula": "Zr3Pt", "space_group": "I-42m", "share_of_atoms": 0.667, "formation_energy_eV_per_atom": -0.63, "structure_is_from": "our own calculations"}, {"formula": "ZrPt", "space_group": "Cmcm", "share_of_atoms": 0.333, "formation_energy_eV_per_atom": -1.207, "structure_is_from": "the Materials Project"}], "energy_above_that_mixture_meV_per_atom": 13}, "notes_on_the_results": {"notes": ["The crystal lies 16 meV per atom above another structure of this formula, one built by analogy with a form of Zr₂Ni, in space group I4/mcm. That structure has a formation energy of −0.825 eV per atom and 20.3 Å³ per atom, and is listed with 6 atoms in its primitive cell. On its own mesh of k-points, that structure's gap is zero in r²SCAN.", "No lower state came from starting with parallel or opposed spins."]}, "run_times": {"relaxation_and_ground_state": ["The learned potential PET-MAD, first guess at the structure, which DFT may not use (12 atoms): 12 s on 4 vCPUs (AMD EPYC).", "r²SCAN single point, 13 runs (12 atoms): from 16 s (144 k-points, light settings) to 50 s (54 k-points, spin-polarised) on 4 vCPUs, summing to 6.7 min.", "r²SCAN single point, 6 runs: from 11 s (12 atoms, 144 k-points, spin-polarised, light settings) to 28 s (24 atoms, 72 k-points, spin-polarised, light settings) on 16 vCPUs, summing to 1.7 min.", "r²SCAN relaxation (12 atoms, 144 k-points, 7 steps): 28 s on 16 vCPUs (Intel Xeon).", "r²SCAN single point with band energies (12 atoms, 200 k-points, bands at 176 k-points): 33 s on 16 vCPUs (Intel Xeon).", "r²SCAN single point with density of states (12 atoms, 108 k-points, 864-point k-mesh for the density of states): 14 s on 16 vCPUs (AMD EPYC).", "r²SCAN+SOC single point with density of states (12 atoms, 108 k-points, 864-point k-mesh for the density of states): 74 s on 16 vCPUs (Intel Xeon).", "Together these used 94 vCPU-minutes."]}}